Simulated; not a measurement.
{"formula": "MnP4", "space_group": "C2/c", "property": "effective masses", "method": {"name": "r²SCAN without spin–orbit coupling or phonons, as the bare bands' conductivity masses, averaged over each edge's carriers at 300 K", "program": "The DFT code and BoltzTraP2 26.3.1", "known_error": "We have no test on the edges of a gap that may lie between d levels, whose masses depend strongly on the functional."}, "notes": ["A carrier's mass is the harmonic mean over directions.", "The distance to the next band is the least at one k-point, among the states within 0.1 eV of the edge.", "The remaining notes are on the crystal's structure and ground state.", "The measured crystal that matches it was made under high pressure, and may be only metastable at normal pressure."], "caution": "Some of these results are doubtful; see the notes after them.", "values": {"electron_mass_mₑ": 1.5, "electron_masses_by_direction_mₑ": {"at 3° from [10−1]": 1.3, "along b": 1.4, "at 28° from the normal to the bc plane": 2.2}, "electron_density_of_states_mass_mₑ": 1.5, "effective_density_of_conduction_states_at_300_K_per_cm3": 4.8e+19, "conduction_bottom_at": "Γ", "distance_to_the_next_conduction_band_eV": 0.03, "hole_mass_mₑ": 2.2, "hole_masses_by_direction_mₑ": {"along a": 1.2, "along b": 2.1, "normal to the ab plane": 33}, "hole_density_of_states_mass_mₑ": 3.0, "effective_density_of_valence_states_at_300_K_per_cm3": 1.3e+20, "valence_top_at": "Γ", "distance_to_the_next_valence_band_eV": 0.0}, "structure": {"cell": {"a": 10.475, "b": 5.084, "c": 21.758, "beta": 94.84}, "sites": [["Mn", "8f", 0.0745, 0.1178, 0.4298], ["Mn", "8f", 0.184, 0.3018, 0.3185], ["P", "8f", 0.0266, 0.0195, 0.33], ["P", "8f", 0.0323, 0.3934, 0.8001], ["P", "8f", 0.076, 0.1714, 0.5367], ["P", "8f", 0.0791, 0.42, 0.0745], ["P", "8f", 0.1605, 0.4893, 0.6692], ["P", "8f", 0.1714, 0.1237, 0.2154], ["P", "8f", 0.2244, 0.1902, 0.9508], ["P", "8f", 0.2295, 0.4079, 0.4165]], "relaxed_in": "r²SCAN", "starting_structure": "a measured one from the Crystallography Open Database"}, "ground_state": {"method": "r²SCAN", "program": "dft", "energy_above_hull_meV_per_atom": 0, "magnetic_order": "none"}, "notes_on_the_results": {"notes": ["The gap of these bands, 0.72 eV, is well under HSE06's with spin–orbit coupling, 1.65, but HSE06 can overstate the gaps of such compounds, so either may be the nearer.", "The remaining notes are on the crystal's structure and ground state.", "At its size, the gap in r²SCAN is typically 20 to 40% too narrow, by our tests, and can be under half the real one."]}, "run_times": {"this_property": ["r²SCAN single point with band energies, 6 runs (40 atoms, 48 k-points): from 23 s (bands at 33 k-points) to 2.2 min (bands at 265 k-points) on 16 vCPUs (AMD EPYC), summing to 8.1 min.", "BoltzTraP2, band interpolation and Boltzmann transport (40 atoms, 15 bands, 517 irreducible k-points): 16 s on 4 vCPUs (Intel Xeon).", "Together these used 2.2 vCPU-hours."]}}